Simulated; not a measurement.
{"formula": "TaCrIr2", "space_group": "I4/mmm", "property": "relaxed structure and formation energy", "method": {"name": "r²SCAN", "program": "dft", "known_error": "On magnetic metals in our tests, it missed measured formation enthalpies by 0.08 eV per atom and volumes by 2% on average. Its competing phases and elements may have used any of our builds. Put on one zero, their energies agreed within 0.13 meV per atom in nine of ten, but about one magnetic run in fifty ended in another state."}, "notes": ["A learned potential took the relaxation's first steps, and DFT finished it. No distortion of lower symmetry was looked for, except any that an order of spins or orbitals brings, so the crystal may be unstable against one.", "The values with spin–orbit coupling rest on a further run, with no atom moved and the spins started along c. All the others leave it out.", "The hull is built from a list of measured and predicted phases of these elements, in the same method. Most of those were relaxed by a learned potential and then loosely by DFT, which in a few left the potential's cell as it was.", "In our tests the cohesive energies of 22 transition metals missed by 0.4 eV per atom on average, and a compound carries its elements' errors in proportion.", "The states at the Fermi level are averaged over about 0.1 eV.", "The formation energy is relative to bcc Ta, antiferromagnetic bcc Cr and fcc Ir.", "Our list of phases has no other structure of this formula, so none was compared.", "r²SCAN puts the magnetic metals Cr, Fe and Co too low in energy beside many of their compounds, so one that has been made can seem unstable, most of all where that element is among its competing phases. In our tests, the formation energies of CoSb, Co₂P, Zr₂Co, HfCo₂, FeGe, FeSi and Cr₃Si lay about 0.1 to 0.2 eV per atom above measured ones, but those of Pt's alloys with Cr or Fe (CrPt₃, FePt, FePt₃ and Fe₃Pt) lay about as far below.", "r²SCAN can give a metal moments that are too large, or that the real one lacks, and can choose the wrong order."], "values": {"formation_energy_eV_per_atom": -0.503, "energy_above_hull_meV_per_atom": 40, "cohesive_energy_eV_per_atom": 6.93, "band_gap_eV": 0.0, "states_at_fermi_level_per_eV_per_atom": 0.68, "unenhanced_sommerfeld_coefficient_mJ_per_K2_per_mol_of_atoms": 1.61, "density_g_per_cm3": 17.16, "volume_Å3_per_atom": 14.94, "magnetic_order": "antiferromagnetic", "kind_of_order_is_decided_in_this_method": true, "net_moment_μB_per_formula_unit": 0.0, "formation_energy_with_spin_orbit_eV_per_atom": -0.509, "band_gap_with_spin_orbit_eV": 0.0, "states_at_fermi_level_with_spin_orbit_per_eV_per_atom": 0.66, "dimensions_of_bonding": 3, "is_polar": false, "nearest_neighbours_Å": {"Cr–Ir": 2.73, "Ta–Ir": 2.73}, "neighbours": {"Ta": "8 Ir at 2.73 Å and 4 Cr at 2.84 Å [cuboctahedron]", "Cr": "8 Ir at 2.73 Å and 4 Ta at 2.84 Å [cuboctahedron]", "Ir": "4 Ta at 2.73 Å, 4 Cr at 2.73 Å and 4 Ir at 2.84 Å [cuboctahedron]"}, "lowest_mixture_of_other_formulas": [{"formula": "TaIr2", "space_group": "I4_1/amd", "share_of_atoms": 0.75, "formation_energy_eV_per_atom": -0.723, "structure_is_from": "our own calculations"}, {"formula": "Cr", "share_of_atoms": 0.25}], "energy_above_that_mixture_meV_per_atom": 40}, "structure": {"cell": {"a": 4.022, "c": 7.385}, "sites": [["Ta", "2a", 0, 0, 0], ["Cr", "2b", 0, 0, 0.5], ["Ir", "4d", 0, 0.5, 0.25]], "relaxed_in": "r²SCAN", "before_relaxation": {"source": "a calculated one from the Alexandria database", "space_group": "I4/mmm", "cell": {"a": 3.957, "c": 7.595}, "sites": [["Ta", "2a", 0, 0, 0], ["Cr", "2b", 0, 0, 0.5], ["Ir", "4d", 0, 0.5, 0.25]]}}, "run_times": {"relaxation_and_ground_state": ["The learned potential PET-OMat, first guess at the structure, which DFT may not use (4 atoms): 7 s on 4 vCPUs (Intel Xeon).", "r²SCAN single point, 8 runs: from 8 s (4 atoms, 147 k-points, spin-polarised) to 58 s (16 atoms, 200 k-points, spin-polarised, light settings) on 4 vCPUs (Intel Xeon), summing to 2.9 min.", "r²SCAN single point, 3 runs (8 atoms, spin-polarised): from 5 s (500 k-points, light settings) to 26 s (720 k-points) on 16 vCPUs, summing to 51 s.", "r²SCAN relaxation (4 atoms, 800 k-points, spin-polarised, 6 steps): 35 s on 4 vCPUs (Intel Xeon).", "r²SCAN relaxation, 2 runs (spin-polarised): 23 s (4 atoms, 3,456 k-points, 4 steps) and 26 s (8 atoms, 375 k-points, 5 steps) on 16 vCPUs (Intel Xeon).", "r²SCAN single point with band energies (8 atoms, 720 k-points, bands at 505 k-points, spin-polarised): 33 s on 16 vCPUs (Intel Xeon).", "r²SCAN single point with density of states (8 atoms, 192 k-points, 1,536-point k-mesh for the density of states, spin-polarised): 19 s on 16 vCPUs (Intel Xeon).", "r²SCAN+SOC single point with density of states (8 atoms, 192 k-points, 1,536-point k-mesh for the density of states): 70 s on 16 vCPUs (Intel Xeon).", "Together these used 74 vCPU-minutes."]}}